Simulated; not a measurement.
{"formula": "Li3Ce2ZrS6", "space_group": "C2/m", "property": "altermagnetism and spin splitting", "method": {"name": "r²SCAN", "program": "dft", "known_error": "Its classing of a given order agreed with a second analysis for all 137 antiferromagnets in our tests, so it is as sure as the calculated order and structure."}, "notes": ["The remaining notes are on the crystal's structure and ground state.", "r²SCAN leaves the 4f electron of trivalent Ce at the Fermi level, which can make an insulator a metal. A partly filled 4f shell has several states in r²SCAN, and a calculation can end in one that is up to 0.1 eV per atom above the lowest.", "r²SCAN can give a metal moments that are too large, or that the real one lacks, and can choose the wrong order."], "values": {"is_altermagnet": false, "largest_spin_moment_within_a_sphere_μB": 0.99}, "structure": {"cell": {"a": 6.817, "b": 11.915, "c": 6.558, "beta": 109.4}, "sites": [["Li", "2a", 0, 0, 0], ["Li", "4g", 0, 0.3548, 0], ["Ce", "4h", 0, 0.1691, 0.5], ["Zr", "2d", 0, 0.5, 0.5], ["S", "4i", 0.2676, 0, 0.7484], ["S", "8j", 0.2364, 0.347, 0.7555]], "relaxed_in": "r²SCAN", "starting_structure": "a calculated one from the Alexandria database"}, "ground_state": {"method": "r²SCAN", "program": "dft", "energy_above_hull_meV_per_atom": 68, "magnetic_order": "antiferromagnetic"}, "notes_on_the_results": {"notes": ["In the calculated order, spins are opposed in all of the Ce–Ce pairs at 3.92 Å and in all at 4.03 Å. The real crystal's pattern can be another.", "It isn't an altermagnet, since an inversion takes one spin's atoms to the other's, which makes the two spins' bands the same at every k-point. None of the orders that were searched is one."]}}